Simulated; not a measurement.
{"formula": "SrLa2Rh", "space_group": "P6_3/mmc", "property": "optical response and colour of a metal", "method": {"name": "r²SCAN", "program": "dft", "known_error": "In our tests on 21 metals, its reflectance near 633 nm missed the measured one by 4 percentage points in the median, but by 19 to 28 in copper, TiN and AuAl₂, and in an earlier test by 38 in VN."}, "notes": ["The spectrum is that of independent particles, without local fields or spin–orbit coupling. The free electrons' damping isn't calculated, but taken as 0.1 eV. The transitions between bands are smeared by 0.1 eV, and their lifetimes, which would smooth peaks and dips, are left out.", "A reflectance is a flat surface's at normal incidence, and the colour is that of its mirror reflection in daylight. They and ε are means over polarisations. The film is free-standing and has that mean ε, and the sunlight is AM1.5G. The sphere is far smaller than the wavelength, and a value for a range is a mean over photon energy. The dip is the lowest clear local minimum from 390 to 750 nm, and its place is only rough.", "These are the figures of the magnetic order that is given, and can change much with that order. The plasma energy and colour can be far off if the moments are false. r²SCAN misplaces the f levels of La, so the transitions from or to them are unreliable.", "The lowest plasmon is taken as the first energy at which ε₁ rises through zero with an ε₂ under 2, or under 5 if that zero is sharp. The strongest peak of energy loss can lie far higher. Over 8 eV ε₁ often grazes zero, so the plasmon can be many eV wide, and another zero could have counted. Its energy hasn't been tested against measurement.", "The remaining notes are on the crystal's structure and ground state.", "r²SCAN can give a metal moments that are too large, or that the real one lacks, and can choose the wrong order."], "values": {"unscreened_plasma_energy_of_free_electrons_eV": 2.44, "polarisation_of_plasmon_and_onset": "none, as they are those of the mean ε", "lowest_plasmon_eV": 9.75, "interband_onset_eV": null, "reflectance_percent": {"450 nm": 43, "550 nm": 43, "633 nm": 49, "650 nm": 50}, "permittivity_at_633_nm": {"ε1": -2.5, "ε2": 11}, "dip_in_reflectance": {"wavelength_nm": 490, "reflectance_percent": 41}, "interband_ε2": {"0.5 eV": 52, "0.75 eV": 38, "1 eV": 26, "1.25 eV": 23, "1.5 eV": 19, "2 eV": 11, "3 eV": 9.4, "5 eV": 4.7}, "plasmonic_quality_−ε1/ε2_at_633_nm": 0.22, "colour_CIELAB": {"L*": 72, "a*": 4, "b*": 2, "C*": 5}, "sunlight_absorbed_by_an_opaque_piece_percent": 47, "daylight_through_a_10_nm_film_percent": 40, "width_of_hyperbolic_range_eV": 0.0, "absorption_of_a_small_sphere_in_water_um2_per_um3": {"400 to 700 nm": 24, "700 to 1350 nm": 7.6}, "mean_interband_ε2_from_800_to_2500_nm": 30}, "structure": {"cell": {"a": 4.201, "c": 20.623}, "sites": [["Sr", "2c", "1/3", "2/3", 0.25], ["La", "4f", "1/3", "2/3", 0.5742], ["Rh", "2a", 0, 0, 0]], "relaxed_in": "r²SCAN", "starting_structure": "a calculated one from the Alexandria database"}, "ground_state": {"method": "r²SCAN", "program": "dft", "energy_above_hull_meV_per_atom": 24, "magnetic_order": "ferromagnetic", "kind_of_order_is_decided_in_this_method": false}, "notes_on_the_results": {"notes": ["The free electrons' plasma energy is 2.44 eV (2.4 across c and 2.5 along c). The mean ε₁ first rises through zero at 2.42 eV, but with an ε₂ of 9.5 that is too damped to count as a plasmon. The lowest zero that is sharp, or has little loss, is the plasmon at 9.75 eV.", "Up to 8 eV, the mean ε₂ of the transitions between bands has a local peak of 3.6 at 6.8 eV. It is already over 1 at 0.3 eV, the lowest energy that is looked at, so no onset is given. A clear window, in which it stays under 1 just above the plasmon, is looked for only where the plasmon lies under 5 eV.", "At 633 nm, depending on the polarisation, it reflects 52% across c and 43% along c, a contrast of 9 points.", "Between 0.5 and 5 eV, a small sphere of it in water absorbs with its most prominent peak at 4.28 eV, where its cross-section for each volume is 102 μm² per μm³ and ε is −2.8 + 3.9i for the polarisation that absorbs most. The sphere's plasmon needs ε₁ near −3.5 and a small ε₂.", "From 1.99 eV to 2.42 eV, ε₁ is negative for one polarisation and positive for another, and that is the widest of several such stretches. But to count as hyperbolic it has to be larger in size than ε₂ in both, and no such range is 0.05 eV wide. Within that stretch it comes nearest at 2.16 eV, where ε is −2.3 + 9.8i across c and 0.84 + 10i along c."]}, "run_times": {"this_property": ["r²SCAN single point with independent-particle optics (8 atoms, 432 k-points, 202 bands, k·p interpolation between the k-points, spin-polarised): 3.4 min on 16 vCPUs (Intel Xeon)."]}}